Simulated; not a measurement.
{"material": "amorphous Be₀.₈Al₀.₂O₁.₁ on monolayer MoS₂", "family": "amorphous insulators on monolayer channels", "design": {"channel": "MoS2", "host": "Be", "guest": "Al", "share": 0.2, "nitrogen": 0}, "what": "one cell of amorphous Be₀.₈Al₀.₂O₁.₁", "formula": "Al14Be56O77", "method": "Quenched from the melt with the learned potential PET-MAD, which also gave the vibrations, and relaxed with its cell in r²SCAN (our DFT code). The gap with vibrations is from one snapshot, so its difference from the gap at rest is noisy. A gap is at Γ. It passes over one filled level for every 20 anions, and up to as many empty ones that are spread over fewer than ten atoms. The optical permittivity is from r²SCAN in VASP.", "check_against_measurements": {"summary": "This method failed its check, against 20 barriers for holes by photoemission on MoS₂ and WS₂ of one or more layers. A change of insulator was 1.31 eV off (root mean square), where 0.5 was allowed and predicting no change gives 1.28. The values were 1.0 eV off, and the worst, one each of TiO₂ and ZnO, 2.5 eV. Three changes of channel on silica were 0.95 eV off, against 0.57. Six conduction edges by internal photoemission were from 0.4 eV too low to 1.4 eV too high. These figures are from before hydrogen was tethered to the anions in the melt. The channel's gap, which the barrier for electrons subtracts, is unchecked, as are the density, the permittivity and the bonds.", "properties": {}}, "caveats": ["By our own rule, a cell is partly crystallised if its cations' strongest Bragg peak is over half a perfect crystal's. Glassy ones have 0.15 to 0.4 of it, and some lie between.", "The hybrid's gaps of these glasses can miss those of real films by about 2 eV either way. Silica's is 9.9 eV against a measured 8.9 (Afanas'ev and Stesmans, 2000)."], "quench_ps": 14.4, "partly_crystallised": false, "density_g_cm3": 2.424, "optical_permittivity_zz": 2.581, "gap_ev": {"r2scan": 5.129, "hse06": 6.263, "dielectric_dependent_pbe0": 8.369, "dielectric_dependent_pbe0_with_vibrations": 7.999}, "cations": {"Al": {"anions_around": 4.214, "median_bond_angstrom": 1.778}, "Be": {"anions_around": 3.339, "median_bond_angstrom": 1.577}}, "largest_force_left_ev_angstrom": 0.043, "structure_from_learned_potential": {"lattice_angstrom": [[11.319, 0.0, 0.0], [0.0, 11.319, 0.0], [0.0, 0.0, 11.319]], "sites_fractional": [["O", 0.5179, 0.3858, 0.6065], ["Be", 0.4183, 0.3325, 0.5283], ["Al", 0.9122, 0.685, 0.336], ["Be", 0.9717, 0.5776, 0.8703], ["Al", 0.1619, 0.8635, 0.7354], ["Al", 0.5831, 0.7026, 0.6154], ["O", 0.5701, 0.7548, 0.1164], ["O", 0.3638, 0.1875, 0.9963], ["Be", 0.9687, 0.4233, 0.0495], ["O", 0.8358, 0.5569, 0.3006], ["O", 0.1568, 0.2523, 0.9152], ["O", 0.2063, 0.4082, 0.7488], ["Al", 0.4053, 0.1468, 0.8465], ["Be", 0.7269, 0.5182, 0.9897], ["O", 0.512, 0.1645, 0.2018], ["Be", 0.6599, 0.1216, 0.1998], ["O", 0.4261, 0.5856, 0.1176], ["O", 0.2776, 0.1166, 0.238], ["O", 0.4414, 0.9569, 0.1198], ["O", 0.298, 0.3899, 0.5144], ["Al", 0.6227, 0.3219, 0.514], ["O", 0.9395, 0.1833, 0.2572], ["O", 0.7994, 0.7926, 0.0705], ["Be", 0.2935, 0.6081, 0.2221], ["Be", 0.9908, 0.1891, 0.6521], ["Be", 0.5546, 0.6209, 0.186], ["Be", 0.6904, 0.909, 0.7565], ["O", 0.9817, 0.5, 0.7591], ["Be", 0.9831, 0.7555, 0.5773], ["Be", 0.8336, 0.2315, 0.3279], ["O", 0.8558, 0.5095, 0.0569], ["Be", 0.2076, 0.4304, 0.6066], ["O", 0.4362, 0.011, 0.3592], ["O", 0.674, 0.6413, 0.9352], ["O", 0.0475, 0.4065, 0.1698], ["O", 0.4329, 0.984, 0.5959], ["Be", 0.8119, 0.4623, 0.4107], ["Be", 0.5549, 0.8927, 0.17], ["O", 0.5393, 0.6071, 0.3216], ["O", 0.3463, 0.5929, 0.7167], ["O", 0.7673, 0.1974, 0.8144], ["Al", 0.1958, 0.032, 0.1361], ["Be", 0.4113, 0.0637, 0.236], ["O", 0.6228, 0.789, 0.7427], ["Be", 0.3669, 0.9414, 0.7094], ["Be", 0.085, 0.6927, 0.1288], ["Be", 0.805, 0.642, 0.5718], ["O", 0.4953, 0.2572, 0.4388], ["O", 0.8894, 0.3479, 0.3769], ["Be", 0.1244, 0.0624, 0.7577], ["O", 0.0871, 0.8338, 0.6048], ["O", 0.2267, 0.9484, 0.004], ["O", 0.6284, 0.027, 0.7285], ["Be", 0.6961, 0.1181, 0.46], ["Al", 0.7963, 0.8887, 0.196], ["Be", 0.6352, 0.6661, 0.8105], ["O", 0.2333, 0.0035, 0.7038], ["Be", 0.194, 0.5262, 0.0021], ["Al", 0.3787, 0.9225, 0.9799], ["Be", 0.2325, 0.1678, 0.3668], ["O", 0.9149, 0.6985, 0.8827], ["O", 0.1574, 0.2864, 0.3563], ["O", 0.25, 0.4919, 0.2931], ["O", 0.327, 0.7308, 0.2838], ["O", 0.5489, 0.2024, 0.8806], ["Be", 0.6862, 0.776, 0.3965], ["O", 0.999, 0.6804, 0.4641], ["O", 0.7994, 0.7968, 0.324], ["Be", 0.9177, 0.9881, 0.757], ["Be", 0.1338, 0.8545, 0.9592], ["Be", 0.9139, 0.7681, 0.9982], ["Be", 0.0357, 0.8623, 0.1901], ["Be", 0.6482, 0.1373, 0.8046], ["Al", 0.312, 0.6965, 0.8357], ["Be", 0.3811, 0.4757, 0.0349], ["O", 0.6928, 0.401, 0.9241], ["O", 0.8209, 0.8989, 0.7944], ["O", 0.318, 0.8046, 0.707], ["Be", 0.9714, 0.0864, 0.175], ["Be", 0.3485, 0.0018, 0.4727], ["Be", 0.794, 0.5306, 0.1759], ["Be", 0.5484, 0.9552, 0.3996], ["Be", 0.0473, 0.2175, 0.994], ["O", 0.3038, 0.5536, 0.9224], ["Be", 0.2037, 0.2657, 0.7776], ["Be", 0.5632, 0.013, 0.6075], ["O", 0.1697, 0.7664, 0.86], ["O", 0.1186, 0.1839, 0.6933], ["O", 0.6573, 0.5311, 0.1368], ["Al", 0.9515, 0.4439, 0.6171], ["O", 0.265, 0.885, 0.4418], ["O", 0.8429, 0.5182, 0.5396], ["O", 0.3259, 0.2071, 0.7312], ["O", 0.8792, 0.7222, 0.6537], ["O", 0.9325, 0.9581, 0.1915], ["O", 0.9051, 0.0861, 0.6658], ["Be", 0.2532, 0.1301, 0.6275], ["O", 0.4969, 0.3768, 0.0341], ["O", 0.2226, 0.6704, 0.5259], ["Be", 0.5559, 0.3755, 0.902], ["O", 0.5279, 0.3865, 0.2583], ["Be", 0.5225, 0.4717, 0.7079], ["Be", 0.5662, 0.4274, 0.1395], ["O", 0.9292, 0.2914, 0.9937], ["Be", 0.684, 0.7315, 0.0349], ["O", 0.6844, 0.2009, 0.0719], ["Be", 0.3361, 0.483, 0.8007], ["O", 0.2607, 0.4028, 0.0677], ["O", 0.091, 0.4753, 0.5477], ["O", 0.0674, 0.5002, 0.9477], ["Be", 0.1915, 0.8038, 0.5169], ["O", 0.6054, 0.5794, 0.709], ["O", 0.452, 0.7041, 0.5354], ["O", 0.0412, 0.8021, 0.0464], ["O", 0.5649, 0.8281, 0.3516], ["O", 0.0168, 0.7295, 0.2368], ["Al", 0.0183, 0.3146, 0.2917], ["Be", 0.2369, 0.3973, 0.39], ["O", 0.1849, 0.6045, 0.1199], ["Al", 0.4505, 0.7209, 0.3808], ["O", 0.698, 0.7074, 0.5122], ["O", 0.6676, 0.9748, 0.1873], ["Be", 0.4537, 0.7033, 0.0516], ["O", 0.4125, 0.9913, 0.8449], ["Al", 0.7771, 0.2701, 0.9535], ["O", 0.6758, 0.431, 0.4217], ["O", 0.0721, 0.1163, 0.0863], ["O", 0.9162, 0.298, 0.6423], ["O", 0.7155, 0.1649, 0.3292], ["Al", 0.5198, 0.2155, 0.0478], ["O", 0.637, 0.002, 0.4906], ["Be", 0.5116, 0.262, 0.3041], ["O", 0.7143, 0.2089, 0.564], ["O", 0.1612, 0.9083, 0.2263], ["Be", 0.8118, 0.1991, 0.6734], ["Be", 0.2603, 0.279, 0.0039], ["Be", 0.2514, 0.8466, 0.3122], ["Be", 0.3338, 0.6832, 0.6116], ["Be", 0.0917, 0.4469, 0.8198], ["Be", 0.1103, 0.6023, 0.5009], ["O", 0.2672, 0.1201, 0.4899], ["O", 0.4621, 0.4259, 0.8197], ["O", 0.0473, 0.9643, 0.8104], ["Be", 0.1781, 0.4562, 0.1787], ["Be", 0.5803, 0.4797, 0.3428], ["O", 0.4012, 0.7693, 0.9486], ["Be", 0.8681, 0.7713, 0.7784]]}, "structure_after_r2scan": {"lattice_angstrom": [[11.375, 0.133, -0.2], [0.133, 11.402, 0.075], [-0.2, 0.075, 11.173]], "sites_fractional": [["O", 0.5264, 0.3886, 0.6032], ["Be", 0.4236, 0.3347, 0.5287], ["Al", 0.9137, 0.6845, 0.3251], ["Be", 0.9725, 0.5753, 0.8697], ["Al", 0.1667, 0.8628, 0.7276], ["Al", 0.5866, 0.7043, 0.6129], ["O", 0.5753, 0.7529, 0.118], ["O", 0.3655, 0.1897, 0.9971], ["Be", 0.9687, 0.4223, 0.049], ["O", 0.8431, 0.5537, 0.3012], ["O", 0.1551, 0.259, 0.9192], ["O", 0.2082, 0.406, 0.753], ["Al", 0.4067, 0.1392, 0.8517], ["Be", 0.7258, 0.5156, 0.9942], ["O", 0.5126, 0.1661, 0.2036], ["Be", 0.6616, 0.1204, 0.2052], ["O", 0.4521, 0.5736, 0.1045], ["O", 0.2753, 0.117, 0.2335], ["O", 0.4365, 0.9516, 0.1282], ["O", 0.3002, 0.3898, 0.5215], ["Al", 0.6262, 0.3187, 0.5116], ["O", 0.9433, 0.181, 0.2617], ["O", 0.7953, 0.8022, 0.0603], ["Be", 0.2572, 0.6167, 0.2389], ["Be", 0.9895, 0.192, 0.659], ["Be", 0.57, 0.6225, 0.1867], ["Be", 0.6991, 0.9067, 0.7594], ["O", 0.9866, 0.4991, 0.7588], ["Be", 0.9846, 0.7601, 0.5686], ["Be", 0.8377, 0.2266, 0.3332], ["O", 0.8563, 0.5068, 0.058], ["Be", 0.21, 0.4315, 0.6116], ["O", 0.4343, 0.0142, 0.3625], ["O", 0.67, 0.6392, 0.9402], ["O", 0.0493, 0.3986, 0.1699], ["O", 0.4349, 0.9807, 0.5994], ["Be", 0.8143, 0.4603, 0.4104], ["Be", 0.5529, 0.8882, 0.184], ["O", 0.5465, 0.6098, 0.3223], ["O", 0.3373, 0.5931, 0.7162], ["O", 0.7649, 0.1962, 0.8193], ["Al", 0.1928, 0.0312, 0.1317], ["Be", 0.4107, 0.0639, 0.2344], ["O", 0.6357, 0.7874, 0.741], ["Be", 0.3692, 0.9382, 0.7119], ["Be", 0.0826, 0.7067, 0.1137], ["Be", 0.8088, 0.6451, 0.5657], ["O", 0.4957, 0.2584, 0.4379], ["O", 0.8926, 0.344, 0.381], ["Be", 0.1275, 0.0614, 0.7582], ["O", 0.086, 0.8394, 0.5962], ["O", 0.2246, 0.9515, 0.9993], ["O", 0.6325, 0.0224, 0.7332], ["Be", 0.6991, 0.1117, 0.4657], ["Al", 0.7932, 0.8922, 0.1904], ["Be", 0.6393, 0.6653, 0.8111], ["O", 0.2326, 0.0024, 0.7004], ["Be", 0.1925, 0.531, 0.0101], ["Al", 0.3749, 0.9163, 0.9849], ["Be", 0.2359, 0.1677, 0.3633], ["O", 0.9101, 0.6931, 0.8811], ["O", 0.1627, 0.2888, 0.3534], ["O", 0.2333, 0.4965, 0.301], ["O", 0.3205, 0.7289, 0.286], ["O", 0.5502, 0.186, 0.8864], ["Be", 0.6845, 0.7737, 0.3878], ["O", 0.9997, 0.6823, 0.4576], ["O", 0.7957, 0.7928, 0.3156], ["Be", 0.9236, 0.9876, 0.7646], ["Be", 0.121, 0.8725, 0.9401], ["Be", 0.9071, 0.778, 0.9872], ["Be", 0.0295, 0.8681, 0.1809], ["Be", 0.6496, 0.1316, 0.8102], ["Al", 0.3072, 0.6942, 0.8369], ["Be", 0.3793, 0.4757, 0.0327], ["O", 0.6904, 0.4021, 0.9248], ["O", 0.8314, 0.8971, 0.798], ["O", 0.3192, 0.8038, 0.7055], ["Be", 0.9686, 0.0875, 0.1738], ["Be", 0.3486, 0.0016, 0.474], ["Be", 0.7975, 0.5213, 0.1779], ["Be", 0.5468, 0.9556, 0.4011], ["Be", 0.0452, 0.2203, 0.993], ["O", 0.3005, 0.5487, 0.9244], ["Be", 0.2054, 0.2642, 0.7804], ["Be", 0.5645, 0.0087, 0.611], ["O", 0.1677, 0.7681, 0.8554], ["O", 0.1186, 0.1847, 0.6965], ["O", 0.6627, 0.5229, 0.1435], ["Al", 0.9542, 0.4429, 0.6167], ["O", 0.2639, 0.888, 0.4401], ["O", 0.8438, 0.5202, 0.5388], ["O", 0.3248, 0.203, 0.7345], ["O", 0.8841, 0.7268, 0.6456], ["O", 0.926, 0.9623, 0.189], ["O", 0.9092, 0.0889, 0.6764], ["Be", 0.2538, 0.1294, 0.6277], ["O", 0.4949, 0.3742, 0.0308], ["O", 0.2206, 0.6732, 0.5212], ["Be", 0.5552, 0.3887, 0.9066], ["O", 0.5131, 0.3934, 0.2581], ["Be", 0.5265, 0.4728, 0.7055], ["Be", 0.544, 0.4469, 0.1377], ["O", 0.928, 0.2944, 0.9911], ["Be", 0.684, 0.7345, 0.0334], ["O", 0.6888, 0.2013, 0.0784], ["Be", 0.3345, 0.4824, 0.7999], ["O", 0.2635, 0.4026, 0.0785], ["O", 0.0926, 0.4756, 0.5466], ["O", 0.0678, 0.4998, 0.953], ["Be", 0.1897, 0.8065, 0.5105], ["O", 0.6036, 0.5816, 0.7098], ["O", 0.4519, 0.7054, 0.5335], ["O", 0.0336, 0.8178, 0.0332], ["O", 0.5602, 0.8309, 0.342], ["O", 0.0106, 0.733, 0.2226], ["Al", 0.0173, 0.3115, 0.2948], ["Be", 0.2312, 0.3995, 0.3995], ["O", 0.1864, 0.6226, 0.1144], ["Al", 0.4515, 0.7194, 0.3764], ["O", 0.6965, 0.7085, 0.5081], ["O", 0.6629, 0.9756, 0.1897], ["Be", 0.4648, 0.695, 0.0462], ["O", 0.4117, 0.9847, 0.8494], ["Al", 0.7747, 0.2701, 0.9587], ["O", 0.6801, 0.4238, 0.416], ["O", 0.0653, 0.1144, 0.0826], ["O", 0.9137, 0.3003, 0.6472], ["O", 0.7229, 0.1585, 0.3357], ["Al", 0.5241, 0.2164, 0.0482], ["O", 0.6374, 0.9973, 0.4943], ["Be", 0.5049, 0.2672, 0.3008], ["O", 0.7146, 0.2035, 0.569], ["O", 0.156, 0.9091, 0.2218], ["Be", 0.8114, 0.1997, 0.6811], ["Be", 0.2622, 0.2799, 0.009], ["Be", 0.2488, 0.8496, 0.3099], ["Be", 0.3337, 0.6842, 0.6094], ["Be", 0.0951, 0.4429, 0.8265], ["Be", 0.1104, 0.6032, 0.4983], ["O", 0.2671, 0.12, 0.49], ["O", 0.4629, 0.4281, 0.8145], ["O", 0.056, 0.9625, 0.8175], ["Be", 0.1816, 0.4293, 0.189], ["Be", 0.58, 0.4782, 0.3404], ["O", 0.3984, 0.7647, 0.9502], ["Be", 0.8717, 0.769, 0.7723]]}, "run_times": ["r²SCAN and HSE06 on the channel in our DFT code, 2 runs (3 to 12 atoms): 8 to 30 s each on 16 vCPUs (AMD EPYC, Intel Xeon).", "melt, quench and vibrations of the glass with PET-MAD, 6 runs (147 atoms): 2,526 to 6,368 s each on 4 vCPUs (AMD EPYC).", "r²SCAN relaxation of the glass in our DFT code, 6 runs (147 atoms): 114 to 233 s each on 16 vCPUs (AMD EPYC).", "levels of the glass in our DFT code, once with HSE06 and twice with dielectric-dependent PBE0, 6 runs (147 atoms): 139 to 283 s each on 16 vCPUs (AMD EPYC, Intel Xeon).", "melt and quench of the film with PET-MAD, 16 runs (180 atoms): 2,249 to 5,730 s each on 4 vCPUs (AMD EPYC, Intel Xeon).", "relaxation of the sheet on the film with PET-MAD and D3, 16 runs (216 atoms): 363 to 1,248 s each on 4 vCPUs (AMD EPYC).", "r²SCAN+rVV10 relaxation of the stack in our DFT code, 16 runs (216 atoms): 49 to 238 s each on 16 vCPUs (AMD EPYC, Intel Xeon)."]}